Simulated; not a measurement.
{"formula": "Cs2LiLaCl6", "space_group": "Fm-3m", "property": "electric field gradients and quadrupole couplings", "method": {"name": "r²SCAN+rVV10", "program": "dft", "known_error": "In our tests on 74 crystals, 83 quadrupole couplings of various elements lay typically 10% from the measured ones, and within 25% four times in five, though small ones can be far off."}, "notes": ["The gradients are for atoms at rest. Vzz is the tensor's principal value of largest size. A coupling is the size of eQVzz/h, for the isotope's tabulated quadrupole moment Q (Stone, IAEA, INDC(NDS)-0833, 2021).", "The remaining notes are on the crystal's structure and ground state.", "The gap of a halide in r²SCAN+rVV10 is typically 25 to 35% too narrow, by our tests."], "structure": {"cell": {"a": 10.617}, "sites": [["Cs", "8c", 0.25, 0.25, 0.25], ["Li", "4a", 0, 0, 0], ["La", "4b", 0.5, 0.5, 0.5], ["Cl", "24e", 0.2401, 0, 0]], "relaxed_in": "r²SCAN+rVV10", "starting_structure": "a calculated one from the Materials Project"}, "values": {"sites": {"Cs": {"Vzz_1e21_V_per_m2": 0.0}, "Li": {"Vzz_1e21_V_per_m2": 0.0}, "La": {"Vzz_1e21_V_per_m2": 0.0}, "Cl": {"Vzz_1e21_V_per_m2": 2.26, "asymmetry": 0.0, "Vzz_axis": "along ⟨100⟩ (along its bonds to La and Li)", "isotope": "35Cl", "quadrupole_coupling_size_MHz": 4.47, "highest_NQR_line_MHz": 2.23}}}, "ground_state": {"method": "r²SCAN+rVV10", "program": "dft", "energy_above_hull_meV_per_atom": 14, "magnetic_order": "none"}, "notes_on_the_results": {"notes": ["Among the atoms of Cl, Vzz lies along 3 different directions.", "By Löwdin's projections, Cl's p orbital along the axis of Vzz holds 1.80 electrons, and the two across it 1.85 each on average. These counts move charge from anions to cations, so they compare only between sites with like neighbours, and to about 0.03 electron. In our tests an imbalance of under 0.2 electron followed the gradient poorly."]}, "run_times": {"this_property": ["r²SCAN+rVV10 single point with electric field gradients (10 atoms, 5×5×5 k-mesh): 14 s on 4 vCPUs (Intel Xeon).", "r²SCAN+rVV10 single point (10 atoms, 5×5×5 k-mesh): 22 s on 4 vCPUs (Intel Xeon).", "Together these used 2.4 vCPU-minutes."]}}